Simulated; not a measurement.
{"formula": "Li2CuO2", "space_group": "Immm", "property": "phonon spectrum", "method": {"name": "harmonic phonons by finite displacements in r²SCAN", "program": "Our DFT code for the forces and phonopy 4.13 for the interpolation, with our own scripts for the force constants and sums", "known_error": "In our tests of r²SCAN on magnetic insulators, mostly with a U, the highest optical frequency at Γ, without any longitudinal shift, was typically 1% from the measured one and at worst 35% (17 crystals), and the entropy, which lacks the spins' part, up to 22% too low (4)."}, "notes": ["The force constants are from frozen waves at 12 distinct wavevectors, on a superlattice that is at least 7 Å across.", "The LO–TO splitting is from Born charges and ε∞ found by perturbation theory in our DFT code with PBEsol+U, on the crystal as relaxed in PBEsol+U, with a U of 7 eV on Cu, so the longitudinal modes and the highest frequency are less sure than the rest.", "The optical frequencies at Γ are without the shift of the longitudinal modes.", "On a superlattice under 10 Å across the displacements may be off by 5% or more, since it has few of the long waves on which they rest.", "The sums over the modes are given whether or not the crystal survives to each temperature, and leave out anharmonicity, thermal expansion and the spins' part.", "An instability between the calculated wavevectors could be missed, as could a weak one to a uniform strain.", "The Debye temperature is that of a Debye spectrum with the same mean frequency, and can lie far from the usual one, which rests on the sound waves.", "The dispersion's lines are in the reciprocal axes of the conventional cell, and run from Γ up to the wave that doubles the primitive cell. A point with * is interpolated, which is least sure for the lowest branches, and can make a real mode imaginary. At ζ = 0 the longitudinal modes have their shift for that direction. On a superlattice under 10 Å across, a low mode with * can be off by half or more, as one was in our test of HfVGe. Here the interpolation may well make the lowest modes too soft.", "Wavevectors q are in the reciprocal axes of the conventional cell.", "The remaining notes are on the crystal's structure and ground state.", "r²SCAN can choose the wrong magnetic order, or give one to a crystal that really has none."], "caution": "Some of these results are doubtful; see the notes after them.", "values": {"has_imaginary_modes": false, "highest_frequency_cm-1": 688, "optical_frequencies_at_gamma_cm-1": [243, 292, 322, 361, 393, 442, 446, 471, 491, 521, 584, 631], "highest_longitudinal_frequency_at_gamma_cm-1": 668, "frequencies_at_zone_boundary_cm-1": {"q = (0, 0, 1)": [87, 132, 136, 180, 206, 373, 386, 400, 408, 415, 486, 509, 588, 634, 688], "q = (0, 1/2, 1/2)": [88, 110, 156, 298, 318, 353, 386, 396, 406, 420, 477, 508, 556, 596, 644], "q = (1/2, 1/2, 0)": [139, 226, 298, 309, 320, 384, 384, 384, 411, 412, 526, 538, 568, 614, 614], "q = (1/2, 0, 1/2)": [152, 223, 236, 244, 274, 323, 380, 411, 488, 489, 516, 562, 563, 573, 592]}, "dispersion_cm-1": {"(ζ, 0, 0)": {"ζ = 0": [0, 0, 0, 243, 296, 322, 361, 393, 442, 446, 491, 521, 584, 631, 644], "ζ = 1/4*": [96, 134, 223, 230, 302, 327, 363, 414, 439, 481, 495, 528, 559, 610, 646], "ζ = 1/2": [152, 222, 237, 243, 275, 318, 384, 411, 487, 490, 524, 560, 562, 562, 597], "ζ = 3/4*": [136, 153, 171, 213, 315, 335, 399, 407, 472, 472, 515, 523, 538, 599, 610], "ζ = 1": [87, 132, 136, 180, 206, 373, 386, 400, 408, 415, 486, 509, 588, 634, 688]}, "(0, ζ, 0)": {"ζ = 0": [0, 0, 0, 243, 292, 322, 361, 393, 442, 446, 471, 491, 584, 631, 647], "ζ = 1/4*": [64, 68, 101, 298, 309, 335, 345, 384, 435, 449, 472, 488, 574, 613, 643], "ζ = 1/2": [110, 117, 124, 298, 332, 353, 372, 400, 407, 420, 477, 506, 557, 595, 644], "ζ = 3/4*": [127, 128, 149, 234, 237, 365, 374, 397, 411, 437, 483, 509, 582, 598, 673], "ζ = 1": [87, 132, 136, 180, 206, 373, 386, 400, 408, 415, 486, 509, 588, 634, 688]}, "(0, 0, ζ)": {"ζ = 0": [0, 0, 0, 243, 292, 322, 361, 393, 442, 446, 471, 521, 584, 631, 668], "ζ = 1/4*": [22, 39, 64, 227, 279, 334, 369, 391, 439, 441, 474, 519, 584, 632, 675], "ζ = 1/2": [45, 78, 121, 193, 252, 353, 384, 387, 428, 432, 479, 515, 586, 633, 685], "ζ = 3/4*": [70, 113, 157, 164, 222, 368, 385, 398, 410, 423, 484, 511, 587, 633, 688], "ζ = 1": [87, 132, 136, 180, 206, 373, 386, 400, 408, 415, 486, 509, 588, 634, 688]}}, "density_of_states": {"bin_width_cm-1": 40, "percent_of_modes": [0, 1, 4, 7, 4, 5, 5, 7, 7, 10, 11, 6, 9, 8, 7, 7, 2, 0]}, "mean_frequency_cm-1": 393, "mean_frequency_by_element_cm-1": {"Li": 452, "Cu": 218, "O": 421}, "debye_temperature_of_the_mean_frequency_K": 753, "widest_gap_cm-1": 0, "zero_point_energy_meV_per_atom": 73.0, "vibrational_free_energy_meV_per_atom": {"50 K": 73, "100 K": 72, "200 K": 66, "298 K": 54, "600 K": -20, "1000 K": -172}, "vibrational_entropy_J_per_K_mol_atoms": {"50 K": 0.6, "100 K": 2.7, "200 K": 9.1, "298 K": 15.5, "600 K": 30.2, "1000 K": 42.3}, "isochoric_heat_capacity_J_per_K_mol_atoms": {"50 K": 1.5, "100 K": 5.3, "200 K": 13.6, "298 K": 18.3, "600 K": 23.0, "1000 K": 24.2}, "isochoric_specific_heat_at_298_K_J_per_g_K": 0.837, "mean_on_site_force_constant_N_per_m": {"Li": 89, "Cu": 234, "O": 185}, "rms_displacement_along_one_axis_at_298_K_Å": null, "rms_displacement_along_one_axis_at_0_K_Å": null, "rms_displacement_by_axis_at_298_K_Å": null}, "structure": {"cell": {"a": 2.859, "b": 3.661, "c": 9.255}, "sites": [["Li", "4i", 0, 0, 0.289], ["Cu", "2a", 0, 0, 0], ["O", "4j", 0.5, 0, 0.1435]], "relaxed_in": "r²SCAN", "starting_structure": "a measured one from the Crystallography Open Database"}, "ground_state": {"method": "r²SCAN", "program": "our DFT code", "energy_above_hull_meV_per_atom": 0, "magnetic_order": "antiferromagnetic"}, "notes_on_the_results": {"notes": ["The zone's boundary is listed only where a wave doubles the cell. The softest mode there has 71% of its kinetic energy on O and 29% on Li, and moves the atoms mostly along b.", "The spectrum has no gap wider than 6 cm⁻¹.", "Every element moves unusually far, at least in one direction, so the interpolation may have made a sound branch too soft. So the displacements are unsettled and may be far off, and the sums at 50 to 200 K are less sure than the rest.", "The forces are those of its calculated antiferromagnetic order at 0 K.", "The remaining notes are on the crystal's structure and ground state.", "An estimate puts this formula's other structure higher. It rests on a stored DFT result in VASP's r²SCAN+rVV10, shifted by a fit to the scale of our DFT code's r²SCAN. Only the shift depends on a structure that a learned potential relaxed.", "Without a U, the gap in r²SCAN of a compound with moments on an open d shell can be several times too narrow."]}, "run_times": {"this_property": ["Our DFT code, r²SCAN single point (10 atoms, 288 k-points, spin-polarised): 18 s on 4 vCPUs (AMD EPYC).", "Our DFT code, r²SCAN single point, 55 runs (spin-polarised): from 6 s (10 atoms, 288 k-points) to 35 s (40 atoms, 72 k-points) on 16 vCPUs (AMD EPYC), summing to 19 min.", "Our DFT code, PBEsol+U single point, 5 runs (10 atoms, spin-polarised): from 5 s (60 k-points, light settings) to 12 s (378 k-points) on 4 vCPUs (AMD EPYC), summing to 35 s.", "Our DFT code, PBEsol+U search for the lowest filling of the orbitals, 2 runs (10 atoms, 30 k-points, spin-polarised, light settings): 4 to 6 s each on 4 vCPUs (AMD EPYC).", "Our DFT code, PBEsol+U relaxation (10 atoms, 100 k-points, spin-polarised, 6 steps): 14 s on 4 vCPUs (AMD EPYC).", "Our DFT code, PBEsol+U single point with band energies (10 atoms, 378 k-points, bands at 139 k-points, spin-polarised): 8 s on 16 vCPUs (AMD EPYC).", "Our DFT code, PBEsol+U single point with band energies, 2 runs (10 atoms, 378 k-points, spin-polarised): 10 s (bands at 7 k-points) and 13 s (bands at 42 k-points) on 4 vCPUs (AMD EPYC).", "Our DFT code, PBEsol+U DFPT permittivity and Born charges with their ground state (10 atoms, 140 k-points, further k-points of its own for the field's response, spin-polarised): 15 s on 16 vCPUs (AMD EPYC).", "phonopy, phonon spectrum and thermal properties from given force constants (5 atoms): 3 s on 4 vCPUs (Intel Xeon).", "phonopy, phonon density of states from given force constants (5 atoms): 2 s on 4 vCPUs (Intel Xeon).", "phonopy, phonon dispersion from given force constants (5 atoms): 1 s on 4 vCPUs (Intel Xeon).", "Together these used 5.4 vCPU-hours."]}}